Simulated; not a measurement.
{"defect": "B in place of Si", "passivant": "H", "place": "3.1 Å into the Si from interface 1, the upper (001) face of Si under HfO₂", "stack": "HfO₂ on Si(001)", "series": ["H beside an impurity on one Si site of Si (at Si85) in a stack of HfO₂ on Si(001), by the impurity", "H beside B on the Si site of Si in a stack of HfO₂ on Si(001), by its depth at interface 1, the upper (001) face of Si under HfO₂"], "model": "The clean cell has 237 atoms and is 10.9 × 10.9 Å in the plane. It repeats 17 Å of Si and 14 Å of amorphous HfO₂, with no vacuum. The cell is a periodic stack of 17 Å of Si(001), at its own r²SCAN lattice in the plane, and 14 Å of amorphous HfO₂, of about 10.0 g/cm³. The channel's two faces have 24 Si–O and 4 Si–H bonds, and 2 Si–Si between their own atoms. The film has just enough oxygen to close every shell. The learned potentials NEP89 and PET-MAD melted the film and cooled it over about 160 ps, with restraints that kept the faces' chosen bonds, the layers and a small dipole, and kept it from crystallising. It was chosen from several such quenches for a clean gap and a weak field in the channel, in r²SCAN. r²SCAN made and undid 24 defects in it, to let it settle, and relaxed its atoms and its period. A real interface has many local structures, and this is only one model.", "method": "Plane-wave PAW DFT in our DFT code, with waves that fade out about a cutoff of 510 eV and end at 561, the one k-point (¼, ¼, ¼) and 0.01 eV of Gaussian smearing. The meta-GGA r²SCAN and the screened hybrid HSE06 each relaxed all the atoms, at a fixed lattice. The learned potential PET-MAD, which knows no charge, relaxed 50 starts of the bare defect and 80 with the passivant, and proposed their forms. Rough neutral single points, and then the relaxed states' orbitals, suggested which charges could be stable with the Fermi level between about -0.3 and 1.4 eV on HSE06's scale below. No charge past ±4 was tried, nor past ±2 in a cell that differs from the clean one only by an O atom or an added H. r²SCAN relaxed the likeliest forms, and any that were built by rule, with the charge +1, 0, −1 or −3 when bare and 0, −1 or −2 with the passivant. In each charge that the bare defect or the passivated one held, it also relaxed any new form among the lowest two that another learned potential found from those forms and 32 or more distortions. For the bare and the passivated defect that search had two rounds, whose starts and forms are counted together, repeats included. The second had more and other distortions, and handed up to twice as many forms to r²SCAN. HSE06 relaxed the lowest of them, and further starts. Each charge's lowest state was then solved again with a free spin and a search for lower electronic states. A charge counts only if it stays at the defect, and its periodic images are removed by this study's own solution of Komsa and Pasquarello's model for layered dielectrics. The single points are only of the charges that HSE06 holds. So small a cell can't show a shallow level. A layer's band edges are calculated apart, in the same functional on a k-mesh, and lined up by the potential at its inner atoms. They are the bulk material's, and lack a thin layer's confinement, though a monolayer's are those of the lone sheet. A crystal's have r²SCAN's shift from spin–orbit coupling, which nothing else has, and a glass's lie in the tails of its bands. No energy has vibrations or temperature.", "known_errors": "Against 10 measured activation energies of H₂'s reaction with dangling bonds and of the H's loss, with zero-point terms, HSE06 was 0.35 eV off on average (16% of their size). That missed our marks, but beat predicting no change between like cases. The others' mean misses were: HISS 0.36 eV (17%), r²SCAN 0.39 eV (18%). At the Si and Ge of a channel, its barriers counted from H₂ in the gas were on average 0.33 eV too low (21%), and its energies to free an H atom 0.48 eV too high (18%). Some of the measured barriers count from H₂ dissolved in the oxide, which could move that first error by 0.1 eV (6%) either way. Those are all in Si, SiGe, SiC or SiO₂, and no other material's, passivant's or step's energy was checked. r²SCAN's anharmonic X–H stretches were on average 2.6% from 12 measured ones, some of them on free surfaces. That failed our check, as it did no better between like cases than predicting no change. Against 10 measured levels of dangling bonds at Si and SiC under SiO₂, HSE06 was 0.58 eV off on average (28% of the gap). That failed our check, as it did no better between like cases than predicting no change. On Si its +1/0 levels were on average 0.31 eV too low (28%), and its 0/−1 levels 0.13 eV too high (12%). On SiC those of a C adatom over a second-layer C, which may not be the measured centre, were 2.01 eV too high (62%). Against 46 measured levels of main-group defects in bulk crystals, placed in the middle of such stacks' channels, HSE06 gave a value for 43, and was 0.13 eV off on average (7% of the gap). That missed our marks, but beat predicting no change between like cases. Against 24 measured levels of transition metals placed likewise, HSE06 was 0.18 eV off on average (13% of the gap). That passed our check. Against 9 measured levels in insulators, which are less surely assigned, HSE06 gave a value for 7, and was 0.54 eV off on average (8% of the insulator's calculated gap), mostly too low. That missed our marks, but beat predicting no change between like cases. Against 36 measured valence offsets at insulators, HSE06 was 0.73 eV off on average (36% of their size), mostly too low. That missed our marks, but beat predicting no change between like cases. HSE06's isotropic hyperfine couplings were a median of 22% from 9 measured ones. That missed our marks, but beat predicting no change between like cases. This stack's HSE06 barrier for holes from Si into amorphous HfO₂, as a mean over its interfaces, is 0.20 eV (8%) under the median of 6 laboratories' measurements, which span 0.6 eV. This stack's HSE06 barrier for electrons from the valence edge of Si into amorphous HfO₂, as a mean over its interfaces, is 0.07 eV (2%) under one laboratory's measurement. A 4×4 k-mesh moved r²SCAN's formation energies of seven defects by up to 0.03 eV (about 1%) in a stack on Si that is 12 Å wide, and a Si vacancy's by 0.18 eV (about 5%) in one of 11 Å. The search for forms had one round unless the method says two, and it can miss a lower one, above all in a glass. After one round, a harder search put some charge over 0.1 eV lower in r²SCAN in 18 of 70 random defects, by 0.55 eV on average (19% of those formation energies) and up to 1.3. After two, a third round did so in 8 of 50 others, by 0.47 eV on average (23% of those formation energies) and up to 1.0. A state with fewer than two unpaired electrons had our DFT code's light search for lower electronic states, and its standard one lowered none of 180 such states. In 139 defects, VASP's r²SCAN levels on the same structures differed by 0.02 eV on average (0.8% of the first layer's HSE06 gap). In 73 cases drawn at random, a wider search from another seed found a passivated form over 0.1 eV lower in r²SCAN for 21, by up to 3.44 eV (74% of its binding energy). In 69 cases, VASP's r²SCAN binding energy on the same structures differed by 0.03 eV on average (0.5%).", "notes": ["In HSE06's charge 0 and −2 the passivant isn't bonded to B238, as it is in the rest. A level between the two sorts moves the passivant, which may have a barrier.", "The lone interstitial: In HSE06's charge +1 it brings the new bonds Si36–H238 and Si43–H238. In HSE06's charge −1 it brings the new bond Si55–H238.", "Bare: In HSE06's charge 0 the unpaired carrier is diffuse, with 36% of its spin near the defect and at most 4% on any atom, and the level 0/−1 lies near or past a band edge. So that may be a shallow state which this small cell confines, and whose depth it can't give.", "With the passivant: In charge −2 the atoms ended in different forms in HSE06 and r²SCAN, so part of their difference is one of structure.", "With the passivant: In charge 0 it lies 0.7 Å into the Si from interface 1, the upper (001) face of Si under HfO₂.", "With the passivant: At a level outside the gap of Si, one of the two charges would in time give its carrier to those bands. It stays at the defect here, since this thin cell's gap is wider or its own atoms hold it."], "conventions": "Edges, levels and orbitals count from each functional's own valence edge of Si, where that layer comes nearest to the bare defect, though a lone interstitial inside that layer counts from the edge at its own place. A built-in field makes that edge vary with depth, which moves any energy that changes the charge. A binding energy is what it takes to remove the passivant, and a reaction energy is negative where passivation gives energy off. An energy at an edge or at mid-gap has the Fermi level there in Si, and each defect in its lowest held charge. Atoms keep their numbers in the clean stack, added ones follow those, and z runs across the layers. Each near atom is at its periodic image nearest the defect, so a bond may cross the cell's edge. An IAO charge is an atom's charge in our DFT code's intrinsic atomic orbitals.", "band_edges_eV": {"HSE06": {"Si": {"valence": 0.0, "conduction": 1.13}, "amorphous HfO₂": {"valence": -2.21, "conduction": 3.35}}, "HISS": {"Si": {"valence": 0.0, "conduction": 1.41}, "amorphous HfO₂": {"valence": -2.53, "conduction": 3.82}}, "TASK": {"Si": {"valence": 0.0, "conduction": 1.0}, "amorphous HfO₂": {"valence": -1.94, "conduction": 3.38}}, "r²SCAN": {"Si": {"valence": 0.0, "conduction": 0.76}, "amorphous HfO₂": {"valence": -1.69, "conduction": 2.75}}, "G₀W₀ from HSE06, in the bulk crystal, on HSE06's scale, with no like correction to the defect's levels": {"known_error": "G₀W₀'s edges aren't shown to be better than the hybrids'. It has no vertex terms or vibrations, its gap of Si is 1.41 eV, or 26% over the 1.12 measured at room temperature, and a start from r²SCAN made seven crystals' gaps 6 to 15% narrower.", "Si": {"valence": -0.55, "conduction": 0.86}}}, "binding_energy_eV": {"against a free H atom": {"with both in charge 0": {"HSE06": 2.6, "HISS": 2.8}, "with both in charge −1": {"HSE06": 1.09, "HISS": 1.07, "r²SCAN": 1.3}, "at the valence edge": {"HSE06": 2.6, "HISS": 2.8, "r²SCAN": 2.48}, "at mid-gap": {"HSE06": 2.16, "HISS": 2.25, "r²SCAN": 2.1}, "at the conduction edge": {"HSE06": 1.6, "HISS": 1.55, "r²SCAN": 1.72}}, "against interstitial H, as found at one place 7.9 Å into the Si": {"at the valence edge, where HSE06 gives that the charge +1": {"HSE06": 1.16, "r²SCAN": 1.2}, "at mid-gap, where HSE06 gives that the charge +1": {"HSE06": 1.29, "r²SCAN": 1.2}, "at the conduction edge, where HSE06 gives that the charge −1": {"HSE06": 0.65, "r²SCAN": 0.82}}}, "reaction_energy_at_mid-gap_eV": {"exchanging atoms with H₂ molecules": {"HSE06": 0.1, "HISS": 0.01, "r²SCAN": 0.23}}, "effect on the gap of Si": {"bare, it has a level in the gap that may be shallow, as in HSE06 its carrier is diffuse; with the passivant, it is neutral across the gap": ["HSE06", "HISS"], "bare, it has the charge −1 across the gap, as a fixed charge or an ionised acceptor; with the passivant, it is neutral across the gap": ["TASK", "r²SCAN"]}, "lowest_held_charges_as_the_Fermi_level_rises_through_that_gap": {"bare": {"HSE06": ["0", "−1"], "HISS": ["0", "−1"], "TASK": ["−1"], "r²SCAN": ["−1"]}, "passivated": {"HSE06": ["0"], "HISS": ["0"], "TASK": ["0"], "r²SCAN": ["0"]}}, "charge_transition_levels_eV": {"bare": {"0/−1": {"HSE06": 0.13, "HISS": 0.16}}, "passivated": {"0/−1, which are never the lowest together in HSE06": {"HSE06": 1.64, "HISS": 1.89, "TASK": 1.34, "r²SCAN": 1.18}, "0/−2": {"HSE06": 1.57, "HISS": 1.9, "TASK": 1.42, "r²SCAN": 1.24}, "−1/−2, which are never the lowest together in HSE06": {"HSE06": 1.5, "HISS": 1.91, "TASK": 1.51, "r²SCAN": 1.3}}}, "agreement_of_the_functionals": {"spread_of_the_binding_energy_at_mid-gap": "0.15 eV, or 7% of HSE06's binding energy", "all_give_the_reaction_with_the_elements_one_sign": true}, "bare_at_mid-gap_in_HSE06": [{"charge": "−1", "net_spin_moment_mu_B": 0, "atoms": [{"atom": "B238", "bonds_angstrom": {"Si74": 2.07, "Si77": 2.083, "Si93": 2.103, "Si90": 2.112}, "bond_angles_degrees": [103.9, 105.2, 111.3, 111.9, 112.1, 112.7], "iao_charge": -0.78}], "new_bonds_angstrom": {"Si74–B238": 2.07, "Si77–B238": 2.08, "Si90–B238": 2.11, "Si93–B238": 2.1}, "largest_move_of_a_host_atom_angstrom": {"within 5 Å": 0.29, "beyond": 0.22}, "included_correction_for_periodic_images_eV": 0.04}], "passivated_in_HSE06": [{"charge": "0", "net_spin_moment_mu_B": 0, "atoms": [{"atom": "B238", "bonds_angstrom": {"Si74": 2.073, "Si77": 2.086, "Si93": 2.104, "Si90": 2.114}, "bond_angles_degrees": [104.5, 105.0, 110.5, 111.9, 112.3, 112.8], "iao_charge": -0.77}, {"atom": "H239", "bonds_angstrom": {"O139": 0.975}, "iao_charge": 0.4}], "new_bonds_angstrom": {"Si74–B238": 2.07, "Si77–B238": 2.09, "Si90–B238": 2.11, "Si93–B238": 2.1, "O139–H239": 0.97}, "largest_move_of_a_host_atom_angstrom": {"within 5 Å": 0.31, "beyond": 0.09}, "included_correction_for_periodic_images_eV": -0.17, "near_atoms_angstrom": {"Si102": [1.02, 0.12, 0.06], "O107": [0.07, -1.09, 0.73], "Si93": [-0.2, 1.7, -1.17], "H113": [1.67, 0.71, 1.28], "Si90": [-2.49, -0.72, -1.17], "B238": [-1.35, 0.51, -2.46], "H239": [1.35, -0.51, 2.46], "O177": [-0.63, 0.81, 3.49], "O139": [1.46, -1.18, 3.16], "Si77": [-0.18, -0.61, -3.77], "Hf166": [-0.41, -1.31, 4.28], "O108": [3.98, -1.75, 1.43], "O199": [1.9, 1.58, 4.05], "Si74": [-2.53, 1.7, -3.69], "Hf236": [2.68, -2.91, 2.68], "O227": [3.97, 0.66, 3.23], "Hf185": [2.67, -0.13, 4.87], "O219": [0.75, -0.25, 5.62], "O145": [3.81, -1.8, 4.18]}}, {"charge": "−1", "net_spin_moment_mu_B": 1, "atoms": [{"atom": "B238", "bonds_angstrom": {"H239": 1.312, "Si74": 2.03, "Si93": 2.066, "Si90": 2.08}, "bond_angles_degrees": [100.1, 103.1, 103.9, 110.4, 117.4, 118.7], "iao_charge": -0.72}, {"atom": "H239", "bonds_angstrom": {"B238": 1.312, "Si77": 1.739}, "bond_angles_degrees": [168.1], "iao_charge": 0.0}], "new_bonds_angstrom": {"Si74–B238": 2.03, "Si77–H239": 1.74, "Si90–B238": 2.08, "Si93–B238": 2.07, "B238–H239": 1.31}, "largest_move_of_a_host_atom_angstrom": {"within 5 Å": 0.32, "beyond": 0.09}, "hirshfeld_spins": {"Si77": 0.22, "B238": 0.11, "Si86": 0.04, "Si80": 0.03}, "hyperfine_couplings_MHz": [{"atom": "Si77", "isotope": "Si-29", "isotropic": -239.3, "principal_values": [-302.2, -208.0, -207.7]}, {"atom": "B238", "isotope": "B-11", "isotropic": 90.7, "principal_values": [81.6, 81.7, 108.8]}, {"atom": "H239", "isotope": "H-1", "isotropic": -30.0, "principal_values": [-46.7, -46.4, 3.0]}, {"atom": "Si80", "isotope": "Si-29", "isotropic": -37.1, "principal_values": [-41.4, -35.9, -33.9]}], "localised_orbitals": [{"eV": 1.2, "spin": "up", "filling": 1.0, "share_on_the_near_atoms": 0.6, "largest_shares": {"Si77": 0.18, "B238": 0.1, "H239": 0.08, "Si86": 0.04}}], "included_correction_for_periodic_images_eV": 0.05}, {"charge": "−2", "net_spin_moment_mu_B": 0, "atoms": [{"atom": "B238", "bonds_angstrom": {"Si74": 2.072, "Si77": 2.073, "Si93": 2.1, "Si90": 2.104}, "bond_angles_degrees": [104.7, 105.7, 108.3, 112.1, 113.0, 113.1], "iao_charge": -0.79}, {"atom": "H239", "bonds_angstrom": {"Si92": 1.768}, "iao_charge": -0.24}, {"atom": "O123", "bonds_angstrom": {"Si5": 1.64, "Hf169": 2.064}, "bond_angles_degrees": [137.4], "iao_charge": -0.87, "iao_charge_in_the_clean_stack": -0.88}, {"atom": "Hf211", "bonds_angstrom": {"O181": 1.986, "O184": 1.992, "O175": 2.05, "O131": 2.052, "O202": 2.089}, "iao_charge": 1.54, "iao_charge_in_the_clean_stack": 1.56}], "new_bonds_angstrom": {"Si74–B238": 2.07, "Si77–B238": 2.07, "Si90–B238": 2.1, "Si92–H239": 1.77, "Si93–B238": 2.1}, "broken_bonds_angstrom": {"O123–Hf211": 2.97}, "largest_move_of_a_host_atom_angstrom": {"within 5 Å": 0.31, "beyond": 0.33}, "localised_orbitals": [{"eV": 0.6, "spin": "both", "filling": 1.0, "share_on_the_near_atoms": 0.55, "largest_shares": {"H239": 0.18, "Si100": 0.12, "Si92": 0.07, "Si84": 0.05}}], "included_correction_for_periodic_images_eV": 0.19}], "hydrogen's_vibrations_in_r²SCAN": {"charge": "0", "stretches_with_only_that_bond's_atoms_moving_per_cm": [{"bond": "O139–H239", "length_angstrom": 0.978, "with_H": {"harmonic": 3476, "anharmonic_fundamental": 3213}, "with_D": {"harmonic": 2531, "anharmonic_fundamental": 2392}}], "harmonic_modes_of_its_H_with_all_other_atoms_held_per_cm": [686, 844, 3376], "their_zero_point_energy_eV": {"H": 0.304, "D": 0.215}}, "higher_forms_with_the_passivant": {"charge 0": {"HSE06": [{"eV_higher": 0.31, "net_spin_moment_mu_B": 0, "new_bonds_angstrom": {"Si74–B238": 2.08, "Si77–B238": 2.07, "Si90–B238": 2.09, "Si93–H239": 1.62, "B238–H239": 1.37}}], "r²SCAN": [{"eV_higher": 0.2, "net_spin_moment_mu_B": 0, "new_bonds_angstrom": {"Si74–B238": 2.08, "Si77–B238": 2.07, "Si90–B238": 2.09, "Si93–H239": 1.62, "B238–H239": 1.38}}, {"eV_higher": 0.25, "net_spin_moment_mu_B": 0, "new_bonds_angstrom": {"Si74–H239": 1.62, "Si77–B238": 2.08, "Si90–B238": 2.1, "Si93–B238": 2.09, "B238–H239": 1.32}}, {"eV_higher": 0.59, "net_spin_moment_mu_B": 0, "new_bonds_angstrom": {"Si71–H239": 1.58, "Si74–B238": 2.02, "Si74–H239": 1.63, "Si77–B238": 2.09, "Si90–B238": 2.12, "Si93–B238": 2.11}, "broken_bonds_angstrom": {"Si71–Si74": 3.14}}, {"eV_higher": 0.81, "net_spin_moment_mu_B": 0, "new_bonds_angstrom": {"Si74–B238": 2.07, "Si77–B238": 2.09, "Si78–H239": 1.59, "Si88–H239": 1.59, "Si90–B238": 2.12, "Si93–B238": 2.11}, "broken_bonds_angstrom": {"Si78–Si88": 3.14}}, {"eV_higher": 0.95, "net_spin_moment_mu_B": 0, "new_bonds_angstrom": {"Si74–B238": 2.07, "Si77–B238": 2.09, "Si90–B238": 2.1, "Si93–B238": 2.1, "O105–H239": 0.98}, "broken_bonds_angstrom": {"O109–Hf138": 2.99}}]}, "charge −1": {"HSE06": [{"eV_higher": 0.05, "net_spin_moment_mu_B": 1, "new_bonds_angstrom": {"Si74–B238": 2.05, "Si77–B238": 2.04, "Si90–B238": 2.08, "B238–H239": 1.24}}], "r²SCAN": [{"eV_higher": 0.05, "net_spin_moment_mu_B": 1, "new_bonds_angstrom": {"Si74–B238": 2.05, "Si77–B238": 2.05, "Si90–B238": 2.09, "B238–H239": 1.25}}, {"eV_higher": 0.59, "net_spin_moment_mu_B": 1, "new_bonds_angstrom": {"Si74–B238": 2.08, "Si77–B238": 2.1, "Si77–H239": 1.57, "Si90–B238": 2.09, "Si93–B238": 2.09}}, {"eV_higher": 0.83, "net_spin_moment_mu_B": 1, "new_bonds_angstrom": {"Si74–B238": 2.08, "Si77–B238": 2.09, "Si79–H239": 1.61, "Si90–B238": 2.12, "Si93–B238": 2.11}}]}, "charge −2": {"HSE06": [{"eV_higher": 0.05, "net_spin_moment_mu_B": 0, "new_bonds_angstrom": {"Si74–B238": 2.05, "Si77–B238": 2.04, "Si90–B238": 2.08, "B238–H239": 1.21}, "broken_bonds_angstrom": {"O123–Hf211": 2.91}}], "r²SCAN": [{"eV_higher": 0.1, "net_spin_moment_mu_B": 0, "new_bonds_angstrom": {"Si74–B238": 2.08, "Si77–B238": 2.08, "Si90–B238": 2.11, "Si92–H239": 1.76, "Si93–B238": 2.11}}, {"eV_higher": 0.25, "net_spin_moment_mu_B": 0, "new_bonds_angstrom": {"Si70–H239": 1.77, "Si74–B238": 2.08, "Si77–B238": 2.09, "Si90–B238": 2.1, "Si93–B238": 2.11}}]}}, "run_times": ["r²SCAN relaxation in our DFT code, 27 runs (237 to 238 atoms): 115 to 728 s each on 16 vCPUs (AMD EPYC, Intel Xeon).", "search of the defect's forms with the learned potential PET-MAD, 6 runs (237 to 238 atoms): 152 to 626 s each on 16 vCPUs (AMD EPYC, Intel Xeon).", "r²SCAN single point with a search for lower states in our DFT code, 4 runs (237 to 238 atoms): 243 to 1,078 s each on 16 vCPUs (AMD EPYC, Intel Xeon).", "r²SCAN rough single points on the proposed forms in our DFT code, 14 runs (237 to 238 atoms): 59 to 484 s each on 16 vCPUs (AMD EPYC, AMD EPYC 9755, Intel Xeon, Intel Xeon 6975P-C).", "r²SCAN relaxation in our DFT code, 41 runs (237 to 238 atoms): 13 to 31 s each on one H100.", "relaxations with a learned potential, and not DFT, 15 runs (237 to 238 atoms): 4 to 13 s each on one shared H100.", "r²SCAN single point with a search for lower states in our DFT code, 5 runs (237 to 238 atoms): 16 to 26 s each on one H100.", "HSE06 relaxation in our DFT code (237 atoms): 712 s on 16 vCPUs (AMD EPYC).", "HSE06 single point with a search for lower states in our DFT code (237 atoms): 1,194 s on 32 vCPUs (AMD EPYC).", "HSE06 relaxation in our DFT code, 10 runs (237 to 238 atoms): 22 to 54 s each on one H100.", "HSE06 single point with a search for lower states in our DFT code, 5 runs (237 to 238 atoms): 59 to 74 s each on one H100.", "HISS single point with a search for lower states in our DFT code, 5 runs (237 to 238 atoms): 74 to 116 s each on one H100.", "HISS single point with a search for lower states in our DFT code (237 atoms): 1,365 s on 32 vCPUs (AMD EPYC).", "TASK single point with a search for lower states in our DFT code, 5 runs (237 to 238 atoms): 17 to 23 s each on one H100.", "TASK single point with a search for lower states in our DFT code (237 atoms): 240 s on 16 vCPUs (AMD EPYC).", "r²SCAN displacements of hydrogen in our DFT code (238 atoms): 1,034 s on 16 vCPUs (AMD EPYC 9755).", "HSE06 relaxation in our DFT code, 6 runs (238 atoms): 20 to 39 s each on one H200.", "HSE06 single point with a search for lower states in our DFT code, 3 runs (238 atoms): 57 to 67 s each on one H200."]}